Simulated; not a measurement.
{"step": "CH3CC* → CH2CC* + H*", "face": "Co(0001)", "about": "Part of a network of reactions for the thermal atomic layer deposition of Co on itself. The slab was cut from the crystal at rev-vdW-DF2's lattice (a = 2.478, c = 4.003 Å), and is 6.0 Å thick, with its lowest 50% of atoms held. It's a magnet in rev-vdW-DF2, with up to 1.7 μB on an atom, and the learned potentials that proposed its structures take no spin. In rev-vdW-DF2's tests of this slab with Cl, CO and an adatom, a finer k-mesh than the energies' moved an energy of adsorption by up to 0.02 eV (1.2%), a wider cell (where the site was the same) by 0.01 eV (0.7%), and more held layers by 0.02 eV (0.9%), where the percentages are of those energies' mean size. r²SCAN+rVV10 makes the clean slab a stronger magnet than rev-vdW-DF2 does (1.80 μB an atom against 1.67), and can stand apart on it: counted from CH₄ and H₂, it puts a C atom 0.67 eV higher, against at most 0.13 on the pure metals without spin.", "method": "Plane-wave PAW DFT in our DFT code. rev-vdW-DF2 made the structures and vibrations, from starts that learned potentials proposed, and r²SCAN+rVV10, optB88-vdW and RPBE are single points on those structures. optB88-vdW is close kin to rev-vdW-DF2, so their agreement shows little, and RPBE has no dispersion, so it binds large fragments too weakly. A star marks what is adsorbed. Each fragment is alone in its cell on a clean face, where a film that grows is crowded and rough. Energies are electronic, with no zero-point energy unless they say so. The slab is Co64, with its lowest 32 atoms held, in a cell of 0.85 nm² by 22.5 Å, with a dipole correction. Its k-mesh is 2×2 shifted for structures and 3×3 shifted for energies, which are extrapolated from a Gaussian smearing of 0.2 eV. Each energy had a search for lower electronic states. rev-vdW-DF2's also tested for a magnet, and the other methods have spin only where it found one. Wavenumbers are with the slab held still, so by the reduced mass the stretch of a bond to one of its atoms is too low, by up to about half where that atom is much the lighter. Reactants and products are each at their lowest found, and apart, from runs that aren't among those timed here. Atoms count as bonded within 1.22 times the sum of their covalent radii plus 0.1 Å, and hollows of different stacking aren't told apart.", "search": "The learned potential PET-MAD began 18 scans and 40 guesses with the bonds half made, and refined the lowest, which it also tried at 24 other places. Another learned potential climbed from 32 copies of the lowest tops. DFT tried 1 of the lowest paths, and a lower one may exist. Moves between sites and conformers are taken to be faster than the step. One calculator jumped between all these structures, which is the likely cause of any warning on its trajectory's energy.", "known_errors": ["Against 15 barriers of small molecules on Ru, Rh, Ir and NiAl, derived from measurements (three are those of functionals that match molecular beams, one of them RPBE), the mean absolute error was 0.41 eV (46% of the mean size) in rev-vdW-DF2, 0.50 (55%) in r²SCAN+rVV10, 0.35 (39%) in optB88-vdW and 0.16 (18%) in RPBE. On average rev-vdW-DF2 put the 7 from the gas 0.56 eV (77%) too low, the 5 splittings on the surface 0.29 eV (31%) too low and the 3 recombinations 0.28 eV (22%) too high. In rev-vdW-DF2, 29 differences between them of over 0.2 eV (0.87 on average) were 58% off, and 86% had the right sign. So rev-vdW-DF2 missed our pass mark (0.2 eV and 25%, with differences under 50% off and 85% right in sign). RPBE met it. Trends between faces are barely tested. No measured case had a halogen, a precursor or a large ligand, or was on Mo or a silicide.", "A random 162 steps were searched again on PET-MAD alone, about three times as hard and from another seed. In rev-vdW-DF2 its top was over 0.1 eV lower (about 14% of a typical barrier) in 24, and that much higher in 11. Only 10 of the lower ones were converged saddles that lead to the products, and those were at most 0.5 eV lower.", "As a test of the program alone, VASP made r²SCAN+rVV10 single points on the same structures for 1099 steps of smaller fragments without spin. Its barriers differed from our DFT code's by a mean 0.004 eV (0.6% of their mean size), and by at most 0.03."], "outcome": "The top is a saddle that was converged on DFT's forces, with a negative curvature along its mode. DFT relaxations from its two sides gave the structures before and after it. Those could stop at 0.05 eV/Å, so either may be a shelf and no true minimum.", "top_above_the_reactants_eV": {"rev-vdW-DF2": 0.72, "r²SCAN+rVV10": 0.76, "optB88-vdW": 0.81, "RPBE": 0.93, "range": "0.21 eV, 26% of their mean size (0.09 eV without RPBE)"}, "reaction_energy_eV": {"rev-vdW-DF2": 0.25, "r²SCAN+rVV10": 0.26, "optB88-vdW": 0.32, "RPBE": 0.45, "range": "0.20 eV, 62% of their mean size (0.07 eV without RPBE)", "signs": "agree"}, "rates": {"about": "By transition-state theory, at kT/h over the highest in free energy of the top and the two sides, with no tunnelling, diffusion or count of equivalent paths. Where two fragments meet, a constant is per site, and is to be multiplied by both coverages. The adsorbate's atoms vibrate harmonically on a rigid slab, with imaginary modes and those under 50 cm⁻¹ raised to that, which understates the entropy of what is loosely bound.", "°C": [200, 300, 400], "forward": {"rev-vdW-DF2_zero_point_change_to_the_top_eV": -0.16, "rev-vdW-DF2_prefactor_over_the_top_at_300_°C_per_s": "3.2e+12", "log10_rate_constant_per_s": {"rev-vdW-DF2": [6.5, 7.6, 8.3], "r²SCAN+rVV10": [6.1, 7.2, 8.1], "optB88-vdW": [5.5, 6.8, 7.7], "RPBE": [4.2, 5.7, 6.8], "range": [2.3, 1.9, 1.5], "range_without_RPBE": [1.0, 0.8, 0.6]}}, "backward": {"rev-vdW-DF2_zero_point_change_to_the_top_eV": -0.01, "rev-vdW-DF2_prefactor_over_the_top_at_300_°C_per_s": "8.5e+12", "log10_rate_constant_per_s": {"rev-vdW-DF2": [8.0, 8.9, 9.6], "r²SCAN+rVV10": [7.8, 8.7, 9.4], "optB88-vdW": [7.8, 8.7, 9.4], "RPBE": [7.9, 8.8, 9.5], "range": [0.2, 0.2, 0.2], "range_without_RPBE": [0.2, 0.2, 0.2]}}}, "in_rev-vdW-DF2": {"apart": {"CH3CC*": "C to 3 Co (×2)", "CH2CC*": "C to 3 Co (×2); C to 1 Co", "H*": "H to 3 Co"}, "along_the_path": {"before": {"eV_against_the_top_on_the_structures_mesh": -0.72, "parting_C3–H4_Å": 1.1, "bonded": "C to 3 Co (×2)"}, "top": {"eV_against_the_top_on_the_structures_mesh": 0.0, "parting_C3–H4_Å": 1.58, "bonded": "C to 3 Co (×2); C to 1 Co; H to 1 Co"}, "after": {"eV_against_the_top_on_the_structures_mesh": -0.33, "parting_C3–H4_Å": 2.35, "bonded": "C to 3 Co (×2); C to 1 Co; H to 3 Co"}}, "at_the_top": {"bonds_to_the_slab_Å": {"C1–Co(s)": [1.85, 1.96, 1.96], "C2–Co(s)": [2.01, 2.08, 2.08], "C3–Co(s)": [2.1], "H4–Co(s)": [1.57]}, "own_bonds_Å": {"C1–C2": 1.36, "C2–C3": 1.44, "C3–H5": 1.1, "C3–H6": 1.1}, "bader_charge_e": -0.86, "bader_charges_e": {"C1": -0.46, "C2": -0.4, "C3": -0.05, "H4": -0.08, "H5": 0.06, "H6": 0.06}, "work_function_eV": {"clean": 5.21, "with_it": 4.67}, "d_band_centre_of_the_bonded_atoms_when_clean_eV": -1.39, "moment_of_the_cell_μB": {"clean": 106.89, "with_it": 104.68}, "largest_move_of_a_slab_atom_Å": 0.19, "wavenumbers_cm-1": "952i 136 211 265 361 366 367 415 560 840 904 1027 1043 1400 1524 1710 2983 3053", "structure_Å": "C1 0.00 0.00 1.24; C2 -1.15 0.67 1.49; C3 -2.21 1.27 2.26; H4 -3.35 1.93 1.39; H5 -2.86 0.60 2.81; H6 -1.95 2.19 2.81; Co(s) 1.27 -0.73 0.11; Co(s) 0.03 1.52 0.00; Co(s) -1.30 -0.79 0.00; Co(s) -2.48 1.43 0.19"}}, "run_times": ["a search for a fragment's poses with the learned potential PET-MAD (70 atoms): 377 s on 16 vCPUs (Intel Xeon).", "a search for a step's saddles with the learned potential PET-MAD (70 atoms): 650 s on 16 vCPUs (AMD EPYC).", "rev-vdW-DF2 search for a saddle and its ends in our DFT code, with the learned potential PET-MAD choosing the steps (70 atoms): 835 s on 16 vCPUs (Intel Xeon).", "rev-vdW-DF2 relaxation of a slab in our DFT code (64 atoms): 82 s on 16 vCPUs (Intel Xeon).", "rev-vdW-DF2 single point on a slab in our DFT code, with a search for lower electronic states, 3 runs (64 to 70 atoms): 135 to 294 s each on 16 vCPUs (AMD EPYC, Intel Xeon).", "r²SCAN+rVV10 single point on a slab in our DFT code, with a search for lower electronic states, 2 runs (64 to 70 atoms): 241 to 333 s each on 16 vCPUs (AMD EPYC).", "optB88-vdW single point on a slab in our DFT code, with a search for lower electronic states, 2 runs (64 to 70 atoms): 249 to 277 s each on 16 vCPUs (Intel Xeon).", "RPBE single point on a slab in our DFT code, with a search for lower electronic states, 2 runs (64 to 70 atoms): 124 to 131 s each on 16 vCPUs (AMD EPYC).", "searches for saddles and their ends with a learned potential, and not DFT (70 atoms): 17 s on one shared H100.", "rev-vdW-DF2 force constants of an adsorbate by finite differences in our DFT code (70 atoms): 947 s on 16 vCPUs (Intel Xeon)."]}